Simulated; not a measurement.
{"formula": "HfTi2Pt4Sb4", "space_group": "I-42m", "property": "surface energy and band edges", "of": {"face": "(0 0 1)", "terminations": ["half a plane of Pt, with Sb at 1.23 Å beneath it as cut", "half a plane of Pt, with HfSb2 at 1.64 Å beneath it as cut"]}, "method": {"name": "r²SCAN on a slab, with HSE06 for the band edges that are marked so", "program": "dft", "known_error": "In our tests on ten faces, ionisation energies were on average 0.4 eV off in HSE06 and 0.8 in r²SCAN, and up to 1.1 and 1.7 too low (MgO), and seven faces' affinities 0.3 and 0.4 eV off on average, and up to 0.9 and 1.2; the surface energy is untested."}, "notes": ["The band edges given are the crystal's own.", "The surface stress is rough: in our test on one face of a metal, it went from 0.8 to 1.9 N/m with the mesh and the thickness.", "The cut leaves half of one plane on each side, and a face that ends in a whole plane can have very different values.", "The slab's two sides differ, so its energy and stress are their means, and any pair of numbers is in the order of the terminations.", "The slab is bare and stoichiometric. A learned potential (PET-OMat) chose its cut and starting positions, from which r²SCAN relaxed it, with its middle held. A reconstruction may have been missed.", "The remaining notes are on the crystal's structure and ground state.", "With spin–orbit coupling a gap in r²SCAN is usually too narrow, so it needn't be nearer the real one than the gap without."], "caution": "Some of these results are doubtful; see the notes after them.", "values": {"mean_surface_energy_J_per_m2": 1.52, "ionisation_energy_eV": [4.71, 4.94], "electron_affinity_eV": [3.68, 3.92], "ionisation_energy_hse06_eV": [4.82, 5.13], "electron_affinity_hse06_eV": [3.28, 3.59], "work_function_eV": [4.33, 4.56], "mean_tensile_surface_stress_averaged_over_directions_N_per_m": 1.1, "outer_atoms_move_out_from_slab_middle_A": [{"Pt": -0.39}, {"Pt": -0.67}]}, "structure": {"cell": {"a": 6.268, "c": 12.271}, "sites": [["Hf", "2a", 0, 0, 0], ["Ti", "4d", 0, 0.5, 0.25], ["Pt", "8i", 0.2362, 0.2362, 0.1336], ["Sb", "4c", 0, 0.5, 0], ["Sb", "4e", 0, 0, 0.2663]], "relaxed_in": "r²SCAN", "starting_structure": "a calculated one from the Open Quantum Materials Database", "slab": {"atoms": 33, "thickness_A": 18.4, "surface_cell": {"a": 6.27, "b": 6.27, "gamma": 90.0}}}, "ground_state": {"method": "r²SCAN", "program": "dft", "energy_above_hull_meV_per_atom": 8, "magnetic_order": "none"}, "notes_on_the_results": {"notes": ["The slab has no gap, because its faces have states of their own or charge passes between them. Moments or a larger reconstruction could open a gap and lower the energy.", "HSE06 was run on a mesh that is coarse for a slab with no gap, so its band edges are less sure.", "The cut breaks 10.2 Pt–Sb (2.64 to 2.76 Å), 5.1 Ti–Pt (2.64 Å), 5.1 Ti–Sb (3.07 Å), 2.5 Hf–Pt (2.66 Å) and 2.5 Hf–Sb (3.27 Å) bonds per nm², for the two new faces together.", "The values leave out spin–orbit coupling, which takes the crystal's gap from 1.03 to 0.90 eV, and can move both band edges.", "Another cut of this face gives 1.7 J/m².", "The remaining notes are on the crystal's structure and ground state.", "Without spin–orbit coupling, a narrow gap in r²SCAN of a compound of Sb, Te, Hg or Tl can be too wide as well as too narrow."]}, "run_times": {"this_property": ["The learned potential PET-OMat, first guess at the structure, which DFT may not use (11 atoms): 13 s on 4 vCPUs (AMD EPYC).", "The learned potential PET-OMat, screening and relaxations of candidate slabs, 4 runs (at most 128 atoms): from 38 s (1 face) to 3.4 min (12 faces) on 16 vCPUs, summing to 7.1 min.", "r²SCAN single point, 29 runs: from 16 s (44 atoms, 8 k-points, cell with vacuum) to 6.7 min (66 atoms, 45 k-points, cell with vacuum) on 16 vCPUs, summing to 48 min.", "r²SCAN single point, 8 runs: from 20 s (11 atoms, 4×4×4 k-mesh) to 6.8 min (33 atoms, 16 k-points, cell with vacuum) on 4 vCPUs (Intel Xeon), summing to 15 min.", "r²SCAN relaxation in a fixed cell, 16 runs (cell with vacuum): from 21 s (33 atoms, 9 k-points, 6 steps) to 5.2 min (66 atoms, 18 k-points, 5 steps) on 16 vCPUs, summing to 27 min.", "HSE06 single point with band energies (11 atoms, 75 k-points, bands at 3 k-points): 61 s on 16 vCPUs (Intel Xeon).", "r²SCAN single point with band energies, 2 runs (11 atoms, bands at 1 k-point): 16 s (32 k-points) and 23 s (75 k-points) on 4 vCPUs (Intel Xeon).", "r²SCAN single point with band energies, 3 runs (66 atoms, cell with vacuum): from 5.0 min (12 k-points, bands at 17 k-points) to 9.7 min (45 k-points, bands at 17 k-points) on 16 vCPUs (Intel Xeon), summing to 22 min.", "HSE06 single point, 6 runs (cell with vacuum): from 63 s (22 atoms, 12 k-points) to 8.2 min (44 atoms, 6 k-points) on 16 vCPUs, summing to 21 min.", "Together these used 34 vCPU-hours.", "These runs were for 7 cuts of its faces together."]}}